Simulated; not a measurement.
{"formula": "Zr2Pd2CuAgIn2", "space_group": "P-4m2", "property": "electric field gradients and quadrupole couplings", "method": {"name": "r²SCAN", "program": "our DFT code", "known_error": "In our tests on 74 crystals, 83 quadrupole couplings of various elements lay typically 10% from the measured ones, and within 25% four times in five, though small ones can be far off."}, "notes": ["The gradients are for atoms at rest. Vzz is the tensor's principal value of largest size. A coupling is the size of eQVzz/h, for the isotope's tabulated quadrupole moment Q (Stone, IAEA, INDC(NDS)-0833, 2021). A site's number counts its element's sites in the structure's order.", "Spin–orbit coupling is left out, which can move the gradients at and beside In. In our tests it moved some heavy elements' by next to nothing, and Bi's in Bi₂Se₃ by over half."], "caution": "Some of these results are doubtful; see the notes after them.", "values": {"sites": {"Zr": {"Vzz_1e21_V_per_m2": -0.93, "asymmetry": 0.02, "isotope": "91Zr", "quadrupole_coupling_size_MHz": 3.96, "highest_NQR_line_MHz": 1.19}, "Pd1": {"Vzz_1e21_V_per_m2": null}, "Pd2": {"Vzz_1e21_V_per_m2": -0.22, "asymmetry": 0.0, "isotope": "105Pd", "quadrupole_coupling_size_MHz": 3.53, "highest_NQR_line_MHz": 1.06}, "Cu": {"Vzz_1e21_V_per_m2": 0.11, "asymmetry": 0.0, "Vzz_axis": "along c", "isotope": "63Cu", "quadrupole_coupling_size_MHz": 0.608, "highest_NQR_line_MHz": 0.304}, "Ag": {"Vzz_1e21_V_per_m2": 0.42, "asymmetry": 0.0}, "In": {"Vzz_1e21_V_per_m2": -1.01, "asymmetry": 0.9, "isotope": "115In", "quadrupole_coupling_size_MHz": 18.8, "highest_NQR_line_MHz": 2.91}}}, "structure": {"cell": {"a": 4.628, "c": 6.647}, "sites": [["Zr", "2g", 0, 0.5, 0.2388], ["Pd", "1a", 0, 0, 0], ["Pd", "1c", 0.5, 0.5, 0.5], ["Cu", "1b", 0.5, 0.5, 0], ["Ag", "1d", 0, 0, 0.5], ["In", "2g", 0, 0.5, 0.7558]], "relaxed_in": "r²SCAN", "starting_structure": "a calculated one from the Open Quantum Materials Database"}, "ground_state": {"method": "r²SCAN", "program": "our DFT code", "energy_above_hull_meV_per_atom": 19, "magnetic_order": "none"}, "notes_on_the_results": {"notes": ["In 10²¹ V/m², Vzz comes out as +0.25 (asymmetry 0.00) at Pd1. That isn't given as a value, since it changes much with the k-points.", "By Löwdin's projections, Cu's d orbitals hold 9.71 electrons, and dxy + dx²−y² − (dxz + dyz)/2 − dz² is 0.00, with z along the axis of Vzz. These counts move charge from anions to cations, so they compare only between sites with like neighbours, and to about 0.03 electron. A positive imbalance makes Vzz more positive, but uneven p orbitals, which aren't counted, often outweigh it.", "The gradient at Pd2 is what is left of large parts that cancel. In our repeats of gradients over 0.3 × 10²¹ V/m² that passed our other checks, our DFT code's and VASP's sizes differed by over a quarter at 3 of 36 sites of Pd and 12 of 55 of Pt.", "At Zr, Pd2, Ag and In, a coarser mesh of k-points may change the gradient by up to a quarter, or by 0.04 × 10²¹ V/m² where it is small.", "Where the asymmetry is near 1, Vzz's sign and axis say little."]}, "run_times": {"this_property": ["Our DFT code, r²SCAN single point with electric field gradients (8 atoms, 2,704 k-points): 38 s on 16 vCPUs (AMD EPYC).", "Our DFT code, r²SCAN single point with electric field gradients (8 atoms, 1,280 k-points): 71 s on 4 vCPUs (AMD EPYC).", "Our DFT code, r²SCAN single point (8 atoms, 640 k-points): 55 s on 4 vCPUs (AMD EPYC).", "Together these used 19 vCPU-minutes."]}}